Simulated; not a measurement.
{"formula": "Ba2NbSbO6", "space_group": "Pmmn", "property": "refractive index and optical absorption", "method": {"name": "r²SCAN by independent particles, moved to HSE06's gap, without excitons, local fields, phonons or spin–orbit coupling", "program": "dft", "known_error": "In our tests on 54 crystals with direct gaps over 1.2 eV, it missed the refractive index measured below the gap by 3% on average, while Abbe numbers were about a quarter too high, and absorption near the edge was often only half the measured."}, "notes": ["If p, d or f levels of Sb form a band edge, spin–orbit coupling mixes them, which can brighten a weak or forbidden transition, though not one that parity forbids, and can shrink the spread between polarisations.", "The onsets share the error of HSE06's gap. In our tests on 25 oxides of early transition metals to which it gave 2 to 4 eV, HSE06 missed the measured gap, mostly an edge of absorption, by 0.4 eV on average, and was usually too wide.", "Coordinates of k are in the reciprocal axes of the conventional cell.", "The remaining notes are on the crystal's structure and ground state.", "The gap in r²SCAN is typically 20 to 30% too narrow, by our tests."], "structure": {"origin_choice": 2, "cell": {"a": 6.048, "b": 8.28, "c": 6.477}, "sites": [["Ba", "4e", 0.25, 0.5066, 0.2396], ["Nb", "2a", 0.25, 0.25, 0.769], ["Sb", "2b", 0.25, 0.75, 0.7797], ["O", "4e", 0.25, 0.0149, 0.8211], ["O", "4f", 0.0164, 0.25, 0.5835], ["O", "4f", 0.5004, 0.25, 0.0215]], "relaxed_in": "r²SCAN", "starting_structure": "a calculated one from the Alexandria database"}, "values": {"refractive_index_at_long_wavelengths": 2.15, "electronic_permittivity": 4.6, "refractive_index_at_589_nm": 2.23, "refractive_index_at_589_nm_by_polarisation": {"along a": 2.23, "along b": 2.32, "along c": 2.11}, "birefringence_at_long_wavelengths": 0.16, "birefringence_at_589_nm": 0.208, "abbe_number": 19, "onset_of_direct_absorption_at_1_per_μm_eV": 3.75, "onset_above_band_gap_eV": 0.59, "onset_of_direct_absorption_at_10_per_μm_eV": 3.91, "direct_absorption_at_589_nm_per_μm": 0, "efficiency_of_an_ideal_solar_cell_0.5_μm_thick_by_direct_absorption_percent": 0.4}, "ground_state": {"method": "r²SCAN", "program": "dft", "energy_above_hull_meV_per_atom": 90, "magnetic_order": "none"}, "notes_on_the_results": {"notes": ["Every transition is moved up by 0.72 eV, which makes the least direct gap 3.16 eV, as in HSE06. That is also its band gap.", "The transition across r²SCAN's least direct gap, at the zone-boundary point k = (0, 0, 0.5), is forbidden or nearly so: its Kane energy 2|p|²/m is under 0.01 eV. The first transition at that point whose mean Kane energy is 1 eV or more lies 0.90 eV higher.", "Direct absorption that is under 1 per μm, but can still matter in a thick piece, begins at the least direct gap of 3.16 eV.", "Some polarisation reaches 1 per μm at 3.72 eV, and at 3.90 eV all of them do, a spread of 0.17 eV. By axis, it is first reached at 3.78 eV along a, 3.72 eV along b and 3.90 eV along c.", "Up to 10 eV, the mean ε₂, smoothed by 0.1 eV, has peaks of 3.7 at 4.3 eV, 7.3 at 6.4 eV, 5.1 at 7.2 eV and 4.9 at 8.1 eV.", "Sunlight (AM1.5G) offers 1.2 mA/cm² above the band gap of 3.16 eV, of which a film 500 nm thick on a mirror, with no reflection at its front, absorbs 0.1. With only the radiative loss of a perfect absorber with that gap, a film's efficiency would be 0.4%."]}, "run_times": {"this_property": ["HSE06 single point with band energies (20 atoms, 36 k-points, bands at 5 k-points): 27 s on 16 vCPUs (AMD EPYC).", "r²SCAN single point with independent-particle optics (20 atoms, 72 k-points, 36-point k-mesh for the optics, 181 bands, k·p interpolation between the k-points): 66 s on 4 vCPUs (AMD EPYC).", "r²SCAN single point with independent-particle optics (20 atoms, 72 k-points, 1 k-point for the optics, 60 empty bands): 27 s on 4 vCPUs (AMD EPYC).", "Together these used 13 vCPU-minutes."]}}